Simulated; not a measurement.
{"formula": "BaSn2O3", "space_group": "Pnn2", "property": "effective masses", "method": {"name": "r²SCAN without spin–orbit coupling or phonons, as the bare bands' conductivity masses, averaged over each edge's carriers at 300 K", "program": "The DFT code and BoltzTraP2 26.3.1", "known_error": "In our tests against HSE06 with spin–orbit coupling, r²SCAN's mean masses were 8% off for the electrons of 12 semiconductors and 13% off for the holes of nine, which were mostly too light."}, "notes": ["A carrier's mass is the harmonic mean over directions.", "The distance to the next band is the least at one k-point, among the states within 0.1 eV of the edge.", "Coordinates of k are in the reciprocal axes of the conventional cell."], "caution": "The crystal's structure or ground state is in some doubt; see the notes after the results.", "structure": {"cell": {"a": 5.822, "b": 10.691, "c": 8.25}, "sites": [["Ba", "2a", 0, 0, 0], ["Ba", "2a", 0, 0, 0.4931], ["Sn", "4c", 0.0041, 0.3203, 0.7409], ["Sn", "4c", 0.0288, 0.3261, 0.2202], ["O", "4c", 0.087, 0.3442, 0.977], ["O", "4c", 0.1229, 0.8618, 0.7579], ["O", "4c", 0.1496, 0.1411, 0.2463]], "relaxed_in": "r²SCAN", "starting_structure": "a calculated one from the Open Quantum Materials Database"}, "values": {"electron_mass_mₑ": 0.47, "electron_masses_by_direction_mₑ": {"along b": 0.34, "along a": 0.35, "along c": 1.9}, "electron_density_of_states_mass_mₑ": 0.6, "effective_density_of_conduction_states_at_300_K_per_cm3": 1.2e+19, "conduction_bottom_at": "zone-boundary point k = (0.5, 0.5, 0.5)", "distance_to_the_next_conduction_band_eV": 0.4, "hole_mass_mₑ": 0.79, "hole_masses_by_direction_mₑ": {"along c": 0.44, "along b": 0.9, "along a": 2.7}, "hole_density_of_states_mass_mₑ": 1.1, "effective_density_of_valence_states_at_300_K_per_cm3": 3e+19, "valence_top_at": "Γ", "distance_to_the_next_valence_band_eV": 0.61}, "ground_state": {"method": "r²SCAN", "program": "dft", "energy_above_hull_meV_per_atom": 98, "magnetic_order": "none"}, "notes_on_the_results": {"notes": ["The remaining notes are on the crystal's structure and ground state.", "Another structure of this formula, one from OQMD in space group C2/c, lies 15 meV per atom below the crystal.", "At its size, the gap in r²SCAN is typically 20 to 40% too narrow, by our tests, and can be under half the real one."]}, "run_times": {"this_property": ["r²SCAN single point with band energies, 6 runs (24 atoms, 24 k-points): from 16 s (bands at 28 k-points) to 82 s (bands at 320 k-points) on 16 vCPUs (AMD EPYC), summing to 5.8 min.", "BoltzTraP2, band interpolation and Boltzmann transport (24 atoms, 4 bands, 569 irreducible k-points): 8 s on 4 vCPUs (AMD EPYC).", "Together these used 93 vCPU-minutes."]}}